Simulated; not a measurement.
{"formula": "RbF", "space_group": "Fm-3m", "property": "the formation energy and the cohesive energy", "method": {"name": "the RPA on formation and cohesion, starting from the crystal as relaxed in r²SCAN", "program": "VASP 6.6.1", "as_run": ["VASP calculated the energy by the RPA, with exact exchange, on r²SCAN's orbitals, for the structure that r²SCAN relaxed, and moved no atom."], "by_quantity": ["formation energy: RPA"], "in_general": "Exact exchange plus correlation in the random-phase approximation (RPA), on r²SCAN's orbitals, for the relaxed crystal, its elements and most free atoms, without vibrations. It takes metals and magnets. In our tests it missed 41 measured formation enthalpies by 0.05 eV per atom on average, and r²SCAN by 0.07. Twelve light insulators' cohesive energies were 0.1 to 0.4 eV per atom below the measurements in Goldzak et al. (2022). VASP gives the exchange and correlation energies. In a second check, our DFT code repeats them for the crystal and most elements, but no free atom. Our own scripts combine and extrapolate runs with several cutoffs, k-meshes, boxes and frozen cores.", "caveats": ["In our tests the RPA bound most nonmagnetic oxides and fluorides too weakly, usually by under 0.1 eV per atom, and at worst by about 0.2.", "The error is judged from the changes with the k-mesh and from tests against a second program. It leaves out the RPA's own error.", "The RPA's orbitals, r²SCAN's and not PBEsol's, were chosen here partly because they matched measured energies and volumes slightly better, in tests that may have included this crystal."]}, "notes": ["VASP calculated the energy by the RPA, with exact exchange, on r²SCAN's orbitals, for the structure that r²SCAN relaxed, and moved no atom.", "The error is judged from the changes with the k-mesh and from tests against a second program. It leaves out the RPA's own error. Between two forms of one formula the elements cancel, which usually leaves an error of 0.01 to 0.025 eV per atom. The calculations went as far as 125 k-points for RbF."], "structure": {"cell": {"a": 5.636}, "sites": [["Rb", "4a", 0, 0, 0], ["F", "4b", 0.5, 0.5, 0.5]], "relaxed_in": "r²SCAN", "starting_structure": "a measured one from the Crystallography Open Database"}, "values": {"formation_energy_by_the_RPA_in_eV_per_atom": -2.87, "cohesive_energy_by_the_RPA_in_eV_per_atom": null}, "notes_on_the_results": {"notes": ["Formation energy by the RPA: −2.87 ± 0.03 eV per atom, from bcc Rb (space group Im-3m) and F₂ molecules, whose energies were found beforehand. Solid Rb is as r²SCAN+rVV10 relaxed it.", "r²SCAN itself gives a formation energy of −2.870 eV per atom. In our tests the RPA bound most nonmagnetic oxides and fluorides too weakly, usually by under 0.1 eV per atom, and at worst by about 0.2.", "There is no cohesive energy by the RPA, since this set-up has no energy for a free atom of Rb. r²SCAN itself gives a cohesive energy of 3.68 eV per atom."], "on_the_method": {"uncertainty_of_the_calculation": {"formation energy": "0.03 eV per atom"}}}, "run_times": {"this_calculation": ["Choice of k-meshes: 2 s on 4 vCPUs (AMD EPYC).", "VASP, r²SCAN ground state, 4 runs (2 atoms): from 12 s (3×3×3 k-mesh) to 22 s (864 k-points) on 16 vCPUs, summing to 67 s.", "VASP, RPA@r²SCAN total energy with its ground state (2 atoms, 4×4×4 k-mesh, 540 eV cutoff, all bands, 360 eV response cutoff): 4.0 min on 16 vCPUs (AMD EPYC).", "VASP, RPA@r²SCAN total energy at reduced cutoffs with its ground state, 2 runs (2 atoms, 400 eV cutoff, bands to 220 eV, 150 eV response cutoff): 38 s (4×4×4 k-mesh) and 41 s (5×5×5 k-mesh) on 16 vCPUs (AMD EPYC).", "Together these used 1.7 vCPU-hours."]}}